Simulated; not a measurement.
{"formula": "NbRhPt2", "space_group": "P4/mmm", "property": "relaxed structure and formation energy", "method": {"name": "r²SCAN", "program": "dft", "known_error": "On alloys and other crystals with few anions or none in our tests, it missed measured formation enthalpies by 0.05 eV per atom and volumes by 1.5% on average. Its competing phases and elements may have used any of our builds. Put on one zero, their energies agreed within 0.13 meV per atom in nine of ten, but about one magnetic run in fifty ended in another state."}, "notes": ["A learned potential took the relaxation's first steps, and DFT finished it. No distortion of lower symmetry was looked for, except any that an order of spins or orbitals brings, so the crystal may be unstable against one.", "The values with spin–orbit coupling rest on a further run, with no atom moved. All the others leave it out.", "The hull is built from a list of measured and predicted phases of these elements, in the same method. Most of those were relaxed by a learned potential and then loosely by DFT, which in a few left the potential's cell as it was.", "In our tests the cohesive energies of 22 transition metals missed by 0.4 eV per atom on average, and a compound carries its elements' errors in proportion.", "The states at the Fermi level are averaged over about 0.1 eV.", "The formation energy is relative to bcc Nb, fcc Rh and fcc Pt.", "Our list of phases has no other structure of this formula, so none was compared."], "values": {"formation_energy_eV_per_atom": -0.657, "energy_above_hull_meV_per_atom": 29, "cohesive_energy_eV_per_atom": 6.47, "band_gap_eV": 0.0, "states_at_fermi_level_per_eV_per_atom": 0.33, "unenhanced_sommerfeld_coefficient_mJ_per_K2_per_mol_of_atoms": 0.78, "density_g_per_cm3": 15.96, "volume_Å3_per_atom": 15.24, "magnetic_order": "none", "formation_energy_with_spin_orbit_eV_per_atom": -0.649, "band_gap_with_spin_orbit_eV": 0.0, "states_at_fermi_level_with_spin_orbit_per_eV_per_atom": 0.33, "dimensions_of_bonding": 3, "is_polar": false, "nearest_neighbours_Å": {"Nb–Rh": 2.76, "Pt–Pt": 2.76}, "neighbours": {"Nb": "4 Rh at 2.76 Å and 8 Pt at 2.80 Å [cuboctahedron]", "Rh": "4 Nb at 2.76 Å and 8 Pt at 2.80 Å [cuboctahedron]", "Pt": "4 Pt at 2.76 Å, 4 Nb at 2.80 Å and 4 Rh at 2.80 Å [cuboctahedron]"}, "shortest_distances_of_other_pairs_Å": {"Nb–Nb": 3.9, "Rh–Rh": 3.9}, "lowest_mixture_of_other_formulas": [{"formula": "NbPt3", "space_group": "Pmmn", "share_of_atoms": 0.5, "formation_energy_eV_per_atom": -0.724, "structure_is_from": "the Materials Project"}, {"formula": "NbRh2Pt", "space_group": "P4/mmm", "share_of_atoms": 0.5, "formation_energy_eV_per_atom": -0.649, "structure_is_from": "OQMD"}], "energy_above_that_mixture_meV_per_atom": 29}, "structure": {"cell": {"a": 3.9, "c": 4.008}, "sites": [["Nb", "1a", 0, 0, 0], ["Rh", "1c", 0.5, 0.5, 0], ["Pt", "2e", 0, 0.5, 0.5]], "relaxed_in": "r²SCAN", "before_relaxation": {"source": "a calculated one from the Alexandria database", "space_group": "P4/mmm", "cell": {"a": 3.936, "c": 4.034}, "sites": [["Nb", "1a", 0, 0, 0], ["Rh", "1c", 0.5, 0.5, 0], ["Pt", "2e", 0, 0.5, 0.5]]}}, "notes_on_the_results": {"notes": ["No lower state came from starting with parallel or opposed spins."]}, "run_times": {"relaxation_and_ground_state": ["The learned potential PET-MAD, first guess at the structure, which DFT may not use (4 atoms): 13 s on 4 vCPUs (AMD EPYC).", "r²SCAN single point, 11 runs: from 7 s (4 atoms, 500 k-points, light settings) to 22 s (8 atoms, 250 k-points, spin-polarised, light settings) on 4 vCPUs (AMD EPYC), summing to 2.1 min.", "r²SCAN relaxation (4 atoms, 588 k-points, 4 steps): 11 s on 4 vCPUs (AMD EPYC).", "r²SCAN relaxation (4 atoms, 3,528 k-points, 4 steps): 12 s on 16 vCPUs (AMD EPYC).", "r²SCAN single point with band energies (4 atoms, 686 k-points, bands at 307 k-points): 11 s on 4 vCPUs (AMD EPYC).", "r²SCAN single point with density of states (4 atoms, 2,662 k-points): 17 s on 4 vCPUs (AMD EPYC).", "r²SCAN+SOC single point with density of states (4 atoms, 2,662 k-points): 21 s on 16 vCPUs (AMD EPYC).", "Together these used 21 vCPU-minutes."]}}